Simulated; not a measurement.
{"formula": "Ta5Cr4Ru", "space_group": "P4/mmm", "property": "relaxed structure and formation energy", "method": {"name": "r²SCAN", "program": "our DFT code", "known_error": "On magnetic metals in our tests, it missed measured formation enthalpies by 0.08 eV per atom and volumes by 2% on average. Its competing phases and elements may have used any of our builds. Put on one zero, their energies agreed within 0.13 meV per atom in nine of ten, but about one magnetic run in fifty ended in another state."}, "notes": ["A learned potential took the relaxation's first steps, and DFT finished it. No distortion of lower symmetry was looked for, except any that an order of spins or orbitals brings, so the crystal may be unstable against one.", "The values with spin–orbit coupling rest on a further run, with no atom moved and the spins started along c. All the others leave it out. In our tests on six compounds, our DFT code and VASP differed by 0.01 eV per atom on average in the coupling's effect on the formation energy.", "The hull is built from a list of measured and predicted phases of these elements, in the same method. Most of those were relaxed by a learned potential and then loosely by DFT, which in a few left the potential's cell as it was.", "In our tests the cohesive energies of 22 transition metals missed by 0.4 eV per atom on average, and a compound carries its elements' errors in proportion.", "The states at the Fermi level are averaged over about 0.1 eV.", "A label such as Ta1 counts that element's sites, in the structure's order.", "The formation energy is relative to bcc Ta, antiferromagnetic bcc Cr and hcp Ru.", "Our list of phases has no other structure of this formula, so none was compared.", "r²SCAN puts the magnetic metals Cr, Fe and Co too low in energy beside many of their compounds, so one that has been made can seem unstable, most of all where that element is among its competing phases. In our tests, the formation energies of CoSb, Co₂P, Zr₂Co, HfCo₂, FeGe, FeSi and Cr₃Si lay about 0.1 to 0.2 eV per atom above measured ones, but those of Pt's alloys with Cr or Fe (CrPt₃, FePt, FePt₃ and Fe₃Pt) lay about as far below.", "r²SCAN can give a metal moments that are too large, or that the real one lacks, and can choose the wrong order."], "caution": "Some of these results are doubtful; see the notes after them.", "structure": {"cell": {"a": 3.095, "c": 15.612}, "sites": [["Ta", "1a", 0, 0, 0], ["Ta", "2g", 0, 0, 0.1998], ["Ta", "2g", 0, 0, 0.3952], ["Cr", "2h", 0.5, 0.5, 0.1002], ["Cr", "2h", 0.5, 0.5, 0.2992], ["Ru", "1d", 0.5, 0.5, 0.5]], "relaxed_in": "r²SCAN", "before_relaxation": {"source": "a calculated one from the Alexandria database", "space_group": "P4/mmm", "cell": {"a": 3.108, "c": 15.623}, "sites": [["Ta", "1a", 0, 0, 0], ["Ta", "2g", 0, 0, 0.1986], ["Ta", "2g", 0, 0, 0.3943], ["Cr", "2h", 0.5, 0.5, 0.0989], ["Cr", "2h", 0.5, 0.5, 0.2985], ["Ru", "1d", 0.5, 0.5, 0.5]]}}, "values": {"formation_energy_eV_per_atom": -0.069, "energy_above_hull_meV_per_atom": 69, "cohesive_energy_eV_per_atom": 6.07, "band_gap_eV": 0.0, "states_at_fermi_level_per_eV_per_atom": 0.58, "unenhanced_sommerfeld_coefficient_mJ_per_K2_per_mol_of_atoms": 1.38, "density_g_per_cm3": 13.47, "volume_Å3_per_atom": 14.96, "magnetic_order": "antiferromagnetic", "kind_of_order_is_decided_in_this_method": false, "net_moment_μB_per_formula_unit": 0.0, "formation_energy_with_spin_orbit_eV_per_atom": -0.08, "band_gap_with_spin_orbit_eV": 0.0, "states_at_fermi_level_with_spin_orbit_per_eV_per_atom": 0.59, "dimensions_of_bonding": 3, "is_polar": false, "nearest_neighbours_Å": {"Ta–Cr": 2.65, "Ta–Ru": 2.73}, "neighbours": {"Ta1": "8 Cr at 2.69 Å and 6 Ta (4 at 3.10 and 2 at 3.12 Å)", "Ta2": "8 Cr (4 at 2.68 and 4 at 2.69 Å) and 6 Ta (1 at 3.05, 4 at 3.10 and 1 at 3.12 Å)", "Ta3": "4 Cr at 2.65 Å, 4 Ru at 2.73 Å and 6 Ta (1 at 3.05, 4 at 3.10 and 1 at 3.27 Å)", "Cr1": "8 Ta at 2.69 Å and 6 Cr (4 at 3.10, 1 at 3.11 and 1 at 3.13 Å)", "Cr2": "8 Ta (4 at 2.65 and 4 at 2.68 Å), 5 Cr (4 at 3.10 and 1 at 3.11 Å) and 1 Ru at 3.13 Å", "Ru": "8 Ta at 2.73 Å, 4 Ru at 3.10 Å and 2 Cr at 3.13 Å"}, "lowest_mixture_of_other_formulas": [{"formula": "Ta5Ru", "space_group": "C2/m", "share_of_atoms": 0.6, "formation_energy_eV_per_atom": -0.229, "structure_is_from": "Alexandria"}, {"formula": "Cr", "share_of_atoms": 0.4}], "energy_above_that_mixture_meV_per_atom": 69}, "notes_on_the_results": {"notes": ["The magnetic order is undecided, since the lowest states are too close to rank with confidence."]}, "run_times": {"relaxation_and_ground_state": ["The learned potential PET-OMat, first guess at the structure, which DFT may not use (10 atoms): 7 s on 4 vCPUs (AMD EPYC).", "Our DFT code, r²SCAN single point, 15 runs (10 atoms): from 9 s (256 k-points, light settings) to 4.0 min (256 k-points, spin-polarised, light settings) on 4 vCPUs (AMD EPYC), summing to 12 min.", "Our DFT code, r²SCAN single point, 12 runs (spin-polarised): from 12 s (20 atoms, 128 k-points, light settings) to 2.0 min (40 atoms, 144 k-points) on 16 vCPUs (AMD EPYC), summing to 6.8 min.", "Our DFT code, r²SCAN relaxation, 6 runs (spin-polarised): from 14 s (10 atoms, 288 k-points, 5 steps) to 3.0 min (40 atoms, 144 k-points, 5 steps) on 16 vCPUs (AMD EPYC), summing to 5.8 min.", "Our DFT code, r²SCAN single point, 13 runs (20 atoms, 128 k-points, spin-polarised, light settings): 26 s to 3.1 min each on 16 vCPUs (AMD EPYC), summing to 11 min.", "Our DFT code, r²SCAN single point (10 atoms, 256 k-points, spin-polarised, light settings): 35 s on 4 vCPUs (AMD EPYC).", "Our DFT code, r²SCAN single point with band energies (10 atoms, 576 k-points, bands at 162 k-points, spin-polarised): 27 s on 16 vCPUs (AMD EPYC).", "Our DFT code, r²SCAN single point with density of states (10 atoms, 162 k-points, 1,296-point k-mesh for the density of states, spin-polarised): 21 s on 16 vCPUs (AMD EPYC).", "Our DFT code, r²SCAN+SOC single point with density of states (10 atoms, 162 k-points, 1,296-point k-mesh for the density of states): 39 s on 16 vCPUs (AMD EPYC).", "Together these used 7.5 vCPU-hours."]}}